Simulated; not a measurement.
{"formula": "Cs3PdF5", "space_group": "P4/mbm", "property": "band gap", "method": {"name": "HSE06, without phonons or spin–orbit coupling, but for the values that name the coupling", "program": "dft", "known_error": "We have no test on such crystals, and in our tests on nine compounds of Pd, Pt or Ir without moments, none an oxide, fluoride or chloride, HSE06 missed the measured gap by 0.3 eV on average, either way."}, "notes": ["If this gap lies between the filled and the empty d levels of Pd, excitations within that shell can absorb light far below it.", "HSE06's band edges were sought on its k-mesh, at points where the ground state's bands lie at or near their edges, and where its own levels pointed to a narrower gap. So a place that symmetry doesn't fix is usually taken from those bands, and is only rough.", "The change that spin–orbit coupling makes to the gap is from HSE06 made self-consistent with it.", "Coordinates of k are in the reciprocal axes of the conventional cell."], "structure": {"cell": {"a": 7.87, "c": 6.658}, "sites": [["Cs", "2a", 0, 0, 0], ["Cs", "4h", 0.1762, 0.6762, 0.5], ["Pd", "2d", 0, 0.5, 0], ["F", "2b", 0, 0, 0.5], ["F", "8k", 0.3727, 0.8727, 0.2045]], "relaxed_in": "r²SCAN", "starting_structure": "a calculated one from the Materials Project"}, "values": {"band_gap_eV": 4.71, "gap_type": "indirect, but nearly direct", "valence_top_at": "A", "conduction_bottom_at": "R", "least_direct_gap_eV": 4.73, "least_direct_gap_at": "near k = (0.33, 0.33, 0.5)", "band_gap_with_spin_orbit_eV": 4.6, "least_direct_gap_with_spin_orbit_eV": 4.62}, "ground_state": {"method": "r²SCAN", "program": "dft", "energy_above_hull_meV_per_atom": 0, "band_gap_eV": 2.79, "magnetic_order": "none"}, "run_times": {"this_property": ["HSE06 single point with band energies, 2 runs (18 atoms): 21 s (3×3×3 k-mesh, bands at 6 k-points) and 29 s (36 k-points, bands at 5 k-points) on 16 vCPUs.", "r²SCAN+SOC single point with band energies (18 atoms, 3×3×3 k-mesh, with a search for the band edges over many further k-points): 17 s on 16 vCPUs (Intel Xeon).", "HSE06+SOC single point with band energies (18 atoms, 3×3×3 k-mesh, bands at 4 k-points): 2.8 min on 32 vCPUs (Intel Xeon).", "Together these used 1.8 vCPU-hours."]}}